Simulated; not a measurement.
{"formula": "AcAgS2", "space_group": "P-42_1m", "property": "refractive index and optical absorption", "method": {"name": "r²SCAN+rVV10 by independent particles, moved to HSE06's gap, without excitons, local fields, phonons or spin–orbit coupling", "program": "dft", "known_error": "In our tests on 54 crystals with direct gaps over 1.2 eV, it missed the refractive index measured below the gap by 3% on average, while Abbe numbers were about a quarter too high, and absorption near the edge was often only half the measured."}, "notes": ["The onsets share the error of HSE06's gap. In our tests on 80 compounds of Cu or Ag, HSE06 missed the measured gap by 0.35 eV on average, and was usually too narrow.", "The remaining notes are on the crystal's structure and ground state.", "r²SCAN+rVV10 puts Cu's and Ag's filled d levels too high, so such a compound's gap is typically 0.6 to 1.1 eV too narrow, and can close."], "structure": {"cell": {"a": 6.851, "c": 4.558}, "sites": [["Ag", "2a", 0, 0, 0], ["Ac", "2c", 0, 0.5, 0.2918], ["S", "4e", 0.1993, 0.6993, 0.7876]], "relaxed_in": "r²SCAN+rVV10", "starting_structure": "a calculated one, made by putting other elements into a structure from the Materials Project or the Crystallography Open Database and relaxing it with the learned potential PET-OMat"}, "values": {"refractive_index_at_long_wavelengths": 2.41, "electronic_permittivity": 5.8, "refractive_index_at_589_nm": 2.56, "refractive_index_at_589_nm_by_polarisation": {"across c": 2.61, "along c": 2.47}, "birefringence_at_long_wavelengths": 0.115, "birefringence_at_589_nm": 0.138, "abbe_number": null, "onset_of_direct_absorption_at_1_per_μm_eV": 2.8, "onset_above_band_gap_eV": 0.58, "onset_of_direct_absorption_at_10_per_μm_eV": 3.66, "direct_absorption_at_589_nm_per_μm": 0, "efficiency_of_an_ideal_solar_cell_0.5_μm_thick_by_direct_absorption_percent": 5.4}, "ground_state": {"method": "r²SCAN+rVV10", "program": "dft", "energy_above_hull_meV_per_atom": 94, "magnetic_order": "none"}, "notes_on_the_results": {"notes": ["Every transition is moved up by 0.60 eV, which makes the least direct gap 2.22 eV, as in HSE06. That is also its band gap.", "The transition across r²SCAN+rVV10's least direct gap, at Γ, is forbidden or nearly so: its Kane energy 2|p|²/m is under 0.01 eV. The first transition at that point whose mean Kane energy is 1 eV or more lies 0.53 eV higher.", "Direct absorption that is under 1 per μm, but can still matter in a thick piece, begins at the least direct gap of 2.22 eV.", "Some polarisation reaches 1 per μm at 2.75 eV, and at 2.99 eV all of them do, a spread of 0.24 eV. By axis, it is first reached at 2.99 eV across c and 2.75 eV along c.", "Up to 9 eV, the mean ε₂, smoothed by 0.1 eV, has peaks of 4.9 at 3.9 eV and 7.8 at 5.1 eV.", "The mean index rises by 0.1424 from 656 to 486 nm, for an Abbe number of 11.0, which doesn't count, since the crystal absorbs at or near those wavelengths.", "Sunlight (AM1.5G) offers 10.3 mA/cm² above the band gap of 2.22 eV, of which a film 500 nm thick on a mirror, with no reflection at its front, absorbs 3.1. With only the radiative loss of a perfect absorber with that gap, a film's efficiency would be 5.4%.", "The remaining notes are on the crystal's structure and ground state.", "The crystal lies 94 meV per atom above another structure of this formula, one from Alexandria in space group P2_1/c."]}, "run_times": {"this_property": ["HSE06 single point with band energies (8 atoms, 54 k-points, bands at 2 k-points): 25 s on 16 vCPUs (Intel Xeon).", "r²SCAN+rVV10 single point with independent-particle optics, 2 runs (8 atoms, 72 k-points): 37 s (1 k-point for the optics, 39 empty bands) and 4.2 min (63 empty bands, k·p interpolation between the k-points) on 4 vCPUs (Intel Xeon).", "Together these used 26 vCPU-minutes."]}}